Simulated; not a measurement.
{"formula": "CrGeIrO6", "space_group": "P4_2nm", "property": "electric field gradients and quadrupole couplings", "method": {"name": "r²SCAN+U (U = 1 eV on Cr)", "program": "dft", "known_error": "These runs use the DFT code's usual PAW data, as the ground state did."}, "notes": ["The gradients are for atoms at rest. Vzz is the tensor's principal value of largest size. A coupling is the size of eQVzz/h, for the isotope's tabulated quadrupole moment Q (Stone, IAEA, INDC(NDS)-0833, 2021). A site's number counts its element's sites in the structure's order.", "Spin–orbit coupling is left out, which can move the gradients at and beside Ir. In our tests it moved some heavy elements' by next to nothing, and Bi's in Bi₂Se₃ by over half.", "The gradients are those of the magnetic state, whose order, uneven filling of the orbitals or slight distortion can give a site a gradient or an asymmetry that the structure's symmetry forbids. Where it makes a site's atoms differ, the largest is given. An NQR line leaves out the hyperfine field of that order, which would split it.", "The gradient at Ir depends on how its open d shell is filled, which spin–orbit coupling, left out here, can change. In our tests on four salts of Fe with nearly degenerate d orbitals, the splittings were mostly 1.6 to 3 times too large.", "The remaining notes are on the crystal's structure and ground state.", "The magnetic orders were compared without spin–orbit coupling, which is strong on Ir, and can change which is lowest.", "r²SCAN+U can choose the wrong magnetic order, or give one to a crystal that really has none."], "caution": "Some of these results are doubtful; see the notes after them.", "values": {"sites": {"Cr": {"Vzz_1e21_V_per_m2": -1.95, "asymmetry": 0.99, "isotope": "53Cr", "quadrupole_coupling_size_MHz": 7.08, "highest_NQR_line_MHz": 4.08}, "Ge": {"Vzz_1e21_V_per_m2": 3.15, "asymmetry": 0.5, "isotope": "73Ge", "quadrupole_coupling_size_MHz": 14.9, "highest_NQR_line_MHz": 2.44}, "Ir": {"Vzz_1e21_V_per_m2": 24.2, "asymmetry": 0.2, "Vzz_axis": "at right angles to c (towards a neighbouring O)", "isotope": "191Ir", "quadrupole_coupling_size_MHz": 478, "highest_NQR_line_MHz": 241}, "O1": {"Vzz_1e21_V_per_m2": -7.7, "asymmetry": 0.62, "isotope": "17O", "quadrupole_coupling_size_MHz": 4.76, "highest_NQR_line_MHz": 1.34}, "O2": {"Vzz_1e21_V_per_m2": -9.0, "asymmetry": 0.86, "isotope": "17O", "quadrupole_coupling_size_MHz": 5.57, "highest_NQR_line_MHz": 1.51}, "O3": {"Vzz_1e21_V_per_m2": -8.48, "asymmetry": 0.94, "isotope": "17O", "quadrupole_coupling_size_MHz": 5.25, "highest_NQR_line_MHz": 1.4}}}, "structure": {"cell": {"a": 4.46, "c": 9.004}, "sites": [["Cr", "2a", 0, 0, 0], ["Ge", "2a", 0, 0, 0.3317], ["Ir", "2a", 0, 0, 0.6654], ["O", "4c", 0.192, 0.192, 0.4948], ["O", "4c", 0.192, 0.192, 0.1698], ["O", "4c", 0.1992, 0.1992, 0.8352]], "relaxed_in": "r²SCAN+U (U = 1 eV on Cr)", "starting_structure": "a calculated one from the Alexandria database"}, "ground_state": {"method": "r²SCAN+U", "program": "dft", "energy_above_hull_meV_per_atom": 18, "magnetic_order": "ferrimagnetic"}, "notes_on_the_results": {"notes": ["By Löwdin's projections in the DFT code, Ir's d orbitals hold 6.81 electrons, and dxy + dx²−y² − (dxz + dyz)/2 − dz² is +0.39, with z along the axis of Vzz. These counts move charge from anions to cations, so they compare only between sites with like neighbours, and to about 0.03 electron. A positive imbalance makes Vzz more positive, but uneven p orbitals, which aren't counted, often outweigh it.", "The gradient at Ir is less sure than the known error says.", "Where the asymmetry is near 1, Vzz's sign and axis say little.", "The remaining notes are on the crystal's structure and ground state.", "The electrons with a U may settle in several states, and this is the lowest that a search found in this cell.", "The crystal has moments on Ir, which has no U, and in our tests on such compounds so narrow a gap in r²SCAN+U was typically a seventh of HSE06's.", "We don't give the band gap with spin–orbit coupling, which is in doubt."]}, "run_times": {"this_property": ["r²SCAN+U single point with electric field gradients (18 atoms, 512 k-points, spin-polarised): 3.7 min on 4 vCPUs (Intel Xeon).", "r²SCAN+U single point (18 atoms, 512 k-points, spin-polarised): 49 s on 16 vCPUs (AMD EPYC).", "Together these used 28 vCPU-minutes."]}}